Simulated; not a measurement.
{"property": "formation energy and charge levels of a defect in a 2D semiconductor or insulator", "host": "monolayer SnS₂ (1T)", "formula": "SnS2", "defect": "Al on a site of Sn beside a vacancy on a site of S", "symbol": "Al_Sn–v_S", "series": ["Atoms on a site of Sn, beside a vacancy on a site of S, in monolayer SnS₂, with what is put in changing", "Monolayers with Al on the site of a cation beside a vacancy on the site of an anion, with the host changing"], "method": "Plane-wave PAW DFT in our DFT code, on a free-standing monolayer that repeats only in its plane, with no symmetry and no vibrations. r²SCAN+rVV10 made 65 rough relaxations in a cell of 36 sites at one k-point, from different sites, remade bonds, random moves and net spins, and from the lowest neutral shapes among 120 relaxations in a learned potential. The search had no starts from the learned potential PET-MAD. In 3,051 other cases its starts gave a neutral form over 0.1 eV (4% of a typical gap) below the other first starts' in 1.0%, and such a form of another defect in 2.4%. That test covered only neutral states. r²SCAN+rVV10 relaxed the lowest few at each charge in the main cell of 108 sites at Γ, and HSE06, which has no dispersion here, relaxed the lowest few of those, and each charge's shape at the next. r²SCAN+rVV10 also tried HSE06's lowest. rev-vdW-DF2 relaxed only r²SCAN+rVV10's lowest, or failing that HSE06's. Each of these three functionals has its own lattice, which is held. Forces were brought under 0.025 eV/Å. The charges from −2 to +2 were tried. The screened hybrid is a single point on HSE06's structure. It is r²SCAN with a share of exact exchange that follows the sheet's calculated screening, from 13% at short range to 100% at long range. Spin–orbit coupling is only in the values that name it, which are single points with any moment along the normal. Each listed charge's lowest state in the main cell was tested by our DFT code's search for lower electronic states. A charged cell is corrected to a lone defect by our own form of the dielectric-slab correction (after Komsa and others, Phys. Rev. X 4, 031044), with r²SCAN+rVV10's static polarisabilities and the far atoms' potentials.", "lab_check_and_known_error": "This kind missed its lab check for levels, sites and ionisation energies, and passed it for the type of doping. The levels were measured by tunnelling in Mo and W dichalcogenides on substrates, while these sheets are free, and are themselves uncertain by 0.1 to 0.35 eV. With spin–orbit shifts added, HSE06's one-electron levels missed 21 measured depths by 0.30 eV on average (14% of the gap, against a mark of 10%), mostly by being shallower, and ordered 87% of clearly different pairs rightly. Its charge transition levels missed 12 by 0.29 eV (15%), the screened hybrid's by 0.27 (14%), and both ordered only 55% rightly. HSE06 had the measured type of doping in 24 of 26 cases, and the site, shape or spin in 10 of 14, some of them measured on thicker crystals, and two hosts' ionisation energies missed by 3% on average. Before doubtful measurements were set aside those were 25 of 29, 10 of 15 and, for three hosts, 6%. No formation energy was checked against a measurement. In r²SCAN+rVV10, and mostly in Mo and W dichalcogenides, a cell about twice as large moved formation energies and levels by 0.02 eV on average (under 1% of the mean energy or gap), though a shallow carrier's can move by 0.2. In that functional VASP repeated 49 formation energies to 0.02 eV on average (0.7% of their mean size), and 99 levels to under 0.01 eV (0.3% of the gap). In 59 cases from across this kind, a search with three times the starts found an HSE06 state that was over 0.1 eV lower (4% of a typical gap) at 10 of 195 charges, by up to 0.85 eV, though at none in a Mo or W dichalcogenide.", "definitions": "A defect counts as named while its guests stay near their sites and no other atom leaves its own by most of a bond. Other defects of the same atoms, such as swaps, weren't searched in full. Charge transition levels are thermodynamic, between the lowest shapes and spins found at each charge, and include the weakly screened energy of charging a sheet in vacuum. Of the band gaps, only the screened hybrid's and G₀W₀'s have that energy too, so a level just beyond another method's edge (a negative depth) can be inside a free sheet's gap. The screened hybrid's depths can be a few tenths of an eV too large, as its gap is mostly wider than G₀W₀'s and lacks spin–orbit coupling. A substrate or a dielectric would narrow the gap, and make donors and acceptors shallower. A carrier spreads over the cell if its mean weight on the outer half of the atoms is over 60% of that on all. A charge that is only such a carrier isn't counted, and a method that doesn't hold a charge has no value for its levels. A defect that is positive at mid-gap acts as a donor, and one that is negative as an acceptor, while a neutral one may still be a deep trap. There two charges are given where a level lies within 0.1 eV, and a neutral defect's spread carrier counts as given up. The screening length is 2π times the in-plane polarisability. One-electron levels are Kohn–Sham eigenvalues above that method's valence band, aligned by the far atoms with no charge correction. They're among the ten bands on either side of the last filled one, less those that spread over the cell. Without spin or spin–orbit coupling each holds two electrons. HSE06's solid reservoirs have r²SCAN+rVV10's cells, which are scaled to its own minimum unless they hold layers, chains or molecules. In a limit that is rich in one of the host's elements, the monolayer sets the other's, and no further compound is considered. A method in which the monolayer is unstable against its elements has no such limits. Heights count from the bent sheet, and nearest atoms are in Å from the defect's middle, with z along the normal. Moments are Hirshfeld's. A small v is a vacancy.", "notes": ["In HSE06 the level to the charge -2 lies well inside the conduction band, and isn't listed."], "host_values": {"lattice_constants_Å": {"HSE06": [3.66], "r²SCAN+rVV10": [3.655], "rev-vdW-DF2": [3.683]}, "bonds_in_HSE06_Å": {"Sn–S": [2.56]}, "band_gap_eV": {"HSE06": 2.52, "screened hybrid": 3.58, "r²SCAN+rVV10": 1.95, "rev-vdW-DF2": 1.48, "r²SCAN+rVV10 with spin–orbit coupling": 1.96, "G₀W₀ from r²SCAN, on HSE06's structure": 3.38}, "valence_band_from_the_vacuum_eV": {"HSE06": -7.44, "screened hybrid": -8.03, "r²SCAN+rVV10": -7.11, "rev-vdW-DF2": -6.95, "r²SCAN+rVV10 with spin–orbit coupling": -7.11}, "static_screening_length_in_r²SCAN+rVV10_Å": 46.2, "carriers_trapped_by_the_perfect_sheet": {"about": "In the same cells and methods, the sheet with no defect was searched for a pair of holes or of electrons that traps itself, from joined atoms and broken bonds, and in HSE06 for a single carrier, from a few distortions. A positive depth means that they are lower trapped than in the band, and a negative one that the state is metastable. No barrier to trapping was calculated, and none of this was checked against a measurement.", "states": [{"carriers": "two holes", "structure_in_HSE06": "Of the host's atoms, these have drawn together: S–S from 3.66 to 2.11 Å. Of the host's atoms, these have drawn apart: S–Sn from 2.56 to 3.73 Å and S–Sn from 2.56 to 3.74 Å. The sheet bends by 0.2 Å across the cell.", "transition": "(+2/0)", "above_the_valence_band_eV": {"HSE06": 0.08, "screened hybrid": 0.51, "r²SCAN+rVV10": -0.37}}]}, "formation_energy_eV_per_formula_unit": {"HSE06": -1.36, "r²SCAN+rVV10": -1.38, "rev-vdW-DF2": -1.11}}, "formation_energy_when_neutral_eV": {"caution": "Some of these results are doubtful; see the notes after them.", "from fcc Al, α-Sn and α-S": {"HSE06": 0.0, "r²SCAN+rVV10": 0.27, "rev-vdW-DF2": -0.12}, "on the two limits": "They are lower bounds, since a guest's own compounds with the host's elements may form first, which can raise them by several eV.", "Sn-rich, with Al from fcc Al": {"HSE06": -0.68, "r²SCAN+rVV10": -0.42, "rev-vdW-DF2": -0.67}, "S-rich, with Al from fcc Al": {"HSE06": -1.36, "r²SCAN+rVV10": -1.11, "rev-vdW-DF2": -1.23}, "notes_on_the_results": {"caution": ["In rev-vdW-DF2 a carrier spreads over the cell, unlike in HSE06."]}}, "energy_to_part_it_into_its_two_neutral_defects_eV": {"HSE06": 1.62, "r²SCAN+rVV10": 1.66, "rev-vdW-DF2": 1.34}, "charge_with_the_Fermi_level_at_mid_gap": {"HSE06": "+1", "screened hybrid": "+1", "r²SCAN+rVV10": "+1", "rev-vdW-DF2": "+1"}, "charges_stable_within_the_gap": {"HSE06": [1, 0, -1], "screened hybrid": [1, 0, -1]}, "charge_transition_levels": [{"transition": "(+2/+1)", "from_the_vacuum_eV": {"HSE06": -8.07, "screened hybrid": -8.14, "r²SCAN+rVV10": -8.06, "r²SCAN+rVV10 with spin–orbit coupling": -8.06}, "above_the_valence_band_eV": {"HSE06": -0.63, "screened hybrid": -0.12, "r²SCAN+rVV10": -0.95, "r²SCAN+rVV10 with spin–orbit coupling": -0.95}, "below_the_conduction_band_eV": {"HSE06": 3.15, "screened hybrid": 3.7, "r²SCAN+rVV10": 2.9, "r²SCAN+rVV10 with spin–orbit coupling": 2.9}, "notes_on_the_results": {"caution": ["In HSE06 and the screened hybrid the perfect sheet's own level for trapped holes is deeper than this one or within 0.2 eV of it, so in this step the defect holds them little better, if at all."]}}, {"transition": "(+1/0)", "caution": "Some of these results are doubtful; see the notes after them.", "from_the_vacuum_eV": {"HSE06": -5.59, "screened hybrid": -5.7, "r²SCAN+rVV10": -5.71, "rev-vdW-DF2": -5.89, "r²SCAN+rVV10 with spin–orbit coupling": -5.71}, "above_the_valence_band_eV": {"HSE06": 1.85, "screened hybrid": 2.32, "r²SCAN+rVV10": 1.4, "rev-vdW-DF2": 1.06, "r²SCAN+rVV10 with spin–orbit coupling": 1.4}, "below_the_conduction_band_eV": {"HSE06": 0.67, "screened hybrid": 1.26, "r²SCAN+rVV10": 0.55, "rev-vdW-DF2": 0.43, "r²SCAN+rVV10 with spin–orbit coupling": 0.56}, "notes_on_the_results": {"caution": ["In rev-vdW-DF2 a carrier spreads over the cell, unlike in HSE06."]}}, {"transition": "(0/-1)", "caution": "Some of these results are doubtful; see the notes after them.", "from_the_vacuum_eV": {"HSE06": -5.3, "screened hybrid": -5.32, "r²SCAN+rVV10": -5.29, "rev-vdW-DF2": -5.47, "r²SCAN+rVV10 with spin–orbit coupling": -5.29}, "above_the_valence_band_eV": {"HSE06": 2.14, "screened hybrid": 2.7, "r²SCAN+rVV10": 1.82, "rev-vdW-DF2": 1.48, "r²SCAN+rVV10 with spin–orbit coupling": 1.82}, "below_the_conduction_band_eV": {"HSE06": 0.38, "screened hybrid": 0.88, "r²SCAN+rVV10": 0.13, "rev-vdW-DF2": 0.0, "r²SCAN+rVV10 with spin–orbit coupling": 0.13}, "notes_on_the_results": {"caution": ["In rev-vdW-DF2 a carrier spreads over the cell, unlike in HSE06."]}}], "agreement_of_the_methods": "HSE06, r²SCAN+rVV10 and rev-vdW-DF2 disagree on the sign of the formation energy from the elements, and span 0.39 eV, or 144% of the largest. HSE06, screened hybrid, r²SCAN+rVV10 and rev-vdW-DF2 agree on its charge at mid-gap. From the vacuum, the 3 functionals' (+2/+1) levels span 0.08 eV, or 3% of HSE06's gap. From the vacuum, the 4 functionals' (+1/0) levels span 0.30 eV, or 12% of HSE06's gap. From the vacuum, the 4 functionals' (0/-1) levels span 0.18 eV, or 7% of HSE06's gap.", "states": [{"charge": 2, "method": "HSE06", "net_spin_μB": 1, "structure": "One Al lies 0.25 Å along the normal and 0.41 Å sideways from a site of Sn, with 5 S at 2.27, 2.31, 2.34, 2.39 and 2.45 Å. Around a taken site of Sn, S–S has closed from 3.59 to 2.93 Å. A site of S is empty, and around it Sn–Sn is 4.09 Å, against 3.66 Å in the perfect sheet. The two sites are 2.56 Å apart.", "largest_moments_μB": ["S 0.49", "S 0.42"], "Bader_charges_e": ["Al +2.34"], "one_electron_levels_in_the_gap_eV": {"HSE06": ["2.35: up, empty, 65% on S, 35% on Sn", "1.25: down, empty, 92% on S, 5% on Sn"], "r²SCAN+rVV10 with spin–orbit coupling": ["0.47: empty", "1.76 (×2): empty"]}, "charge_correction_eV": 2.38, "nearest_atoms": ["Al 0.12 -1.22 -0.32", "S -1.73 0.07 -1.11", "S -1.74 -1.72 1.20", "S -0.07 -3.05 -1.65", "S 1.63 -1.91 1.30", "S 1.64 0.15 -1.45", "Sn -2.16 2.39 -0.13", "Sn 1.93 2.35 -0.29", "Sn 1.75 -4.09 -0.10", "Sn 3.56 -0.92 -0.04", "S -0.16 3.22 -1.41", "Sn -1.92 -4.07 -0.20", "S 1.72 4.28 1.35", "S -1.94 4.31 1.43", "S 3.48 1.25 1.35", "S -3.77 1.25 1.43", "Sn -3.91 -0.91 0.05"], "next_states_found": [{"higher_by_eV": {"HSE06": 0.03}, "net_spin_μB": 1, "structure": "One Al lies 0.55 Å along the normal and 0.49 Å sideways from a site of Sn, with 4 S at 2.25 and 2.28 (×3) Å. From it, that site's other neighbours are 1 S at 3.10 Å. Around a taken site of Sn, S–S has closed from 3.59 to 2.97 Å. A site of S is empty, and around it Sn–Sn is 4.10 Å, against 3.66 Å in the perfect sheet. The two sites are 2.56 Å apart. The sheet bends by 0.2 Å across the cell."}]}, {"charge": 1, "method": "HSE06", "net_spin_μB": 0, "structure": "One Al lies 0.15 Å along the normal and 0.31 Å sideways from a site of Sn, with 5 S at 2.29, 2.39 (×2) and 2.43 (×2) Å. A site of S is empty, and around it Sn–Sn is 4.05 Å, against 3.66 Å in the perfect sheet. The two sites are 2.56 Å apart.", "Bader_charges_e": ["Al +2.33"], "one_electron_levels_in_the_gap_eV": {"HSE06": [], "r²SCAN+rVV10 with spin–orbit coupling": []}, "charge_correction_eV": 0.61, "nearest_atoms": ["Al 0.00 -1.21 -0.19", "S 0.00 -3.05 -1.55", "S 1.66 0.13 -1.34", "S -1.66 0.13 -1.34", "S 1.69 -1.90 1.35", "S -1.69 -1.90 1.35", "Sn -2.02 2.35 -0.31", "Sn 2.02 2.35 -0.31", "Sn 1.82 -4.07 -0.03", "Sn -1.82 -4.07 -0.03", "S -1.81 4.27 1.32", "S 1.81 4.27 1.31", "S 3.59 1.27 1.37", "S -3.59 1.27 1.37", "Sn 3.61 -0.92 0.02", "Sn -3.61 -0.92 0.02", "S 0.00 3.29 -1.52"]}, {"charge": 0, "method": "HSE06", "net_spin_μB": 1, "structure": "One Al lies 0.22 Å along the normal and 0.32 Å sideways from a site of Sn, with 5 S at 2.30, 2.36, 2.42 (×2) and 2.45 Å. A site of S is empty, and around it Sn–Sn is 3.84 Å, against 3.66 Å in the perfect sheet. The two sites are 2.56 Å apart. The sheet bends by 0.1 Å across the cell.", "largest_moments_μB": ["Sn 0.32", "S 0.16", "S 0.14", "S 0.14", "S 0.10"], "Bader_charges_e": ["Al +2.33"], "one_electron_levels_in_the_gap_eV": {"HSE06": ["1.43: up, filled, 63% on S, 36% on Sn", "2.39: down, empty, 64% on S, 36% on Sn"], "r²SCAN+rVV10 with spin–orbit coupling": ["1.28: filled", "1.82: empty"]}, "nearest_atoms": ["Al 0.03 -1.21 -0.26", "S -0.02 -3.09 -1.58", "S -1.69 -1.89 1.29", "S 1.69 0.07 -1.34", "S -1.66 0.15 -1.41", "S 1.66 -1.96 1.36", "Sn 1.81 2.25 0.09", "Sn -2.00 2.39 -0.39", "Sn 1.80 -4.08 -0.04", "Sn -1.83 -4.07 -0.07", "S -3.58 1.29 1.29", "Sn -3.59 -0.90 -0.06", "Sn 3.57 -0.91 0.06", "S -1.88 4.28 1.31", "S -0.04 3.38 -1.54", "S 3.68 1.15 1.56", "S 1.76 4.48 1.52"], "next_states_found": [{"higher_by_eV": {"HSE06": 0.18}, "net_spin_μB": 1, "structure": "One Al lies 0.17 Å along the normal and 0.31 Å sideways from a site of Sn, with 5 S at 2.29, 2.39 (×2) and 2.42 (×2) Å. A site of S is empty, and around it Sn–Sn is 4.00 Å, against 3.66 Å in the perfect sheet. The two sites are 2.56 Å apart."}]}, {"charge": -1, "method": "HSE06", "net_spin_μB": 0, "structure": "One Al lies 0.29 Å along the normal and 0.33 Å sideways from a site of Sn, with 5 S at 2.30 (×2), 2.44 (×2) and 2.48 Å. A site of S is empty, and around it Sn–Sn is 3.68 Å, against 3.66 Å in the perfect sheet. The two sites are 2.56 Å apart. The sheet bends by 0.2 Å across the cell.", "Bader_charges_e": ["Al +2.33"], "one_electron_levels_in_the_gap_eV": {"HSE06": ["0.12: filled, 92% on S, 7% on Sn", "0.20: filled, 92% on S, 7% on Sn", "1.19: filled, 66% on S, 33% on Sn"], "r²SCAN+rVV10 with spin–orbit coupling": ["0.13 (×2): filled", "0.21 (×2): filled", "1.12 (×2): filled"]}, "charge_correction_eV": 0.59, "nearest_atoms": ["Al 0.06 -1.21 -0.32", "Sn 1.58 2.12 0.49", "S -1.69 -1.87 1.23", "S 1.70 0.03 -1.36", "S -0.03 -3.13 -1.61", "S -1.67 0.16 -1.47", "S 1.63 -1.99 1.36", "Sn -1.98 2.41 -0.43", "Sn 1.79 -4.09 -0.05", "Sn -1.84 -4.06 -0.10", "Sn 3.53 -0.91 0.05", "S -3.58 1.29 1.24", "Sn -3.58 -0.88 -0.12", "S -1.92 4.29 1.32", "S -0.07 3.44 -1.55", "S 3.75 1.03 1.69", "S 1.70 4.66 1.67"]}], "lowest_neutral_shapes_of_the_search": [{"method": "r²SCAN+rVV10, roughly, in the small cell", "above_the_lowest_eV": 0.0, "net_spin_μB": 1, "structure": "One Al lies 0.22 Å along the normal and 0.31 Å sideways from a site of Sn, with 5 S at 2.30, 2.37 and 2.43 (×3) Å. A site of S is empty, and around it Sn–Sn is 3.80 Å, against 3.66 Å in the perfect sheet. The two sites are 2.57 Å apart."}, {"method": "r²SCAN+rVV10, roughly, in the small cell", "above_the_lowest_eV": 1.79, "net_spin_μB": 1, "structure": "One Al lies 0.42 Å along the normal and 0.37 Å sideways from a site of Sn, with 5 S at 2.26, 2.33 (×2) and 2.37 (×2) Å. A site of S is empty, and around it Sn–Sn is 3.15 Å, against 3.66 Å in the perfect sheet. The two sites are 2.57 Å apart. Of the host's atoms, these have drawn together: S–S from 3.66 to 2.09 Å and Sn–Sn from 3.66 to 3.15 Å. Of the host's atoms, these have drawn apart: S–Sn from 2.57 to 3.73 Å and S–Sn from 2.57 to 3.77 Å."}], "run_times": ["r²SCAN+rVV10 single point in our DFT code (36 atoms): 12 s on 4 vCPUs (AMD EPYC).", "r²SCAN+rVV10 rough relaxations of the search, up to eight in turn, in our DFT code, 14 runs (35 atoms): 32 to 865 s each on 4 vCPUs (AMD EPYC 9755).", "relaxations with a learned potential, and not DFT (35 atoms): 2 s on one shared H100.", "r²SCAN+rVV10 single point in our DFT code, 7 runs (107 to 108 atoms): 27 to 130 s each on 16 vCPUs (AMD EPYC, AMD EPYC 9755).", "r²SCAN+rVV10 relaxation in our DFT code, 9 runs (107 atoms): 99 to 322 s each on 16 vCPUs (AMD EPYC 9755, Intel Xeon 6975P-C).", "HSE06 single point in our DFT code (108 atoms): 14 s on one H100.", "HSE06 relaxation in our DFT code, 16 runs (107 atoms): 13 to 51 s each on one H100.", "HSE06 search for a lower electronic state in our DFT code, 6 runs (107 atoms): 24 to 37 s each on one H100.", "r²SCAN+rVV10 search for a lower electronic state in our DFT code, 6 runs (107 atoms): 175 to 275 s each on 16 vCPUs (AMD EPYC 9755, Intel Xeon 6975P-C).", "screened hybrid single point in our DFT code (108 atoms): 26 s on one H200.", "screened hybrid single point with a search for a lower electronic state in our DFT code, 5 runs (107 atoms): 32 to 73 s each on one H100.", "rev-vdW-DF2 single point in our DFT code (108 atoms): 23 s on 16 vCPUs (AMD EPYC).", "rev-vdW-DF2 relaxation with a search for a lower electronic state in our DFT code, 5 runs (107 atoms): 95 to 455 s each on 16 vCPUs (AMD EPYC 9755).", "r²SCAN+rVV10 spin–orbit single point in our DFT code (108 atoms): 13 s on one H200.", "r²SCAN+rVV10 spin–orbit single point with a search for a lower electronic state in our DFT code, 5 runs (107 atoms): 13 to 32 s each on one H100."]}